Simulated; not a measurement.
{"formula": "Ba2YMoO6", "space_group": "P-1", "property": "a calculation that gave no result", "of": {"calculation": "the vibrations' shifts with pressure"}, "method": {"name": "the vibrations' shifts with pressure, for the crystal as relaxed in r²SCAN+U (U = 2.7 eV on Mo)", "program": "dft"}, "notes": ["The remaining notes are on the crystal's structure and ground state.", "The crystal's structure is within 0.1 Å of space group C2/m.", "The gap in r²SCAN+U may be too narrow, but a U on Mo or W can also open a gap in a crystal that is really a metal.", "r²SCAN+U can choose the wrong magnetic order, or give one to a crystal that really has none.", "A U can give moments to a compound with one d electron that really has none, as it does the metal SrVO₃, and VO₂, whose ions really pair.", "With a U, an order of the d orbitals can distort a crystal far more than it really does."], "caution": "Some of these results are doubtful; see the notes after them.", "structure": {"cell": {"a": 5.915, "b": 5.927, "c": 5.932, "alpha": 119.29, "beta": 119.25, "gamma": 91.13}, "sites": [["Ba", "2i", 0.249, 0.7485, 0.4977], ["Y", "1a", 0, 0, 0], ["Mo", "1e", 0.5, 0.5, 0], ["O", "2i", 0.2407, 0.7157, 0.9993], ["O", "2i", 0.2648, 0.2647, 0.5247], ["O", "2i", 0.2897, 0.2469, 0.9955]], "relaxed_in": "r²SCAN+U (U = 2.7 eV on Mo)", "starting_structure": "a calculated one from the Materials Cloud three-dimensional crystals database, as copied in the data set Massive Atomic Diversity"}, "ground_state": {"method": "r²SCAN+U", "program": "dft", "energy_above_hull_meV_per_atom": 0, "magnetic_order": "antiferromagnetic"}, "notes_on_the_results": {"notes": ["No shifts with pressure are given, since the cell's shape doesn't follow smoothly.", "The remaining notes are on the crystal's structure and ground state.", "The crystal's relaxation began in space group Fm-3m with 10 atoms in the primitive cell, and didn't keep that symmetry.", "Against the structure on which the magnetic orders were first compared, the lowest one's relaxation strains the crystal by up to 1.5% and shifts atoms by up to 0.20 Å."]}, "run_times": {"this_calculation": ["r²SCAN+U relaxation in a fixed cell, 11 runs (40 atoms, 72 k-points, spin-polarised): from 1.8 min (2 steps) to 8.6 min (9 steps) on 16 vCPUs (AMD EPYC), summing to 65 min."]}}